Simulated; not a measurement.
{"formula": "EuPS3", "space_group": "P2_1/c", "property": "magnetic ordering temperature, exchange couplings and magnons", "method": {"name": "r²SCAN+U (U = 5.4 eV on Eu) linear response, with a classical Monte Carlo", "program": "The DFT code and UppASD 6.0.2", "known_error": "It gave 0.5 to 2.9 times the measured one, and came within a quarter for none."}, "notes": ["These values belong to the calculated collinear order, which may well not be the real one, and another order would have others.", "The spins are turned slightly, with all the electrons free to relax, and the energy is mapped on E = −Σ J e·e over pairs of unit vectors, so a positive J favours parallel spins.", "The model leaves out anisotropy, which can hold a collinear order against a small gain.", "The Curie–Weiss temperature is much rougher than an ordering temperature, and can have the wrong sign where couplings compete.", "A coupling's neighbours are the number of such pairs that an atom of its first site has, on average.", "With the same couplings, quantum spins S would have mean-field and Curie–Weiss temperatures (S + 1)/S times as large as these classical ones.", "The model leaves out the spins' dipolar energy, which matters where they order at a few kelvin.", "With a U the couplings and magnons may still be too strong. Classical spins order too low, which can hide that in the temperature.", "The remaining notes are on the crystal's structure and ground state.", "r²SCAN can make the volume of a compound of divalent Eu 5% too small.", "r²SCAN puts europium's filled 4f states too high, so the real gap may be much wider than r²SCAN's.", "r²SCAN can choose the wrong magnetic order, or give one to a crystal that really has none."], "caution": "Some of these results are doubtful; see the notes after them.", "values": {"curie_temperature_K": null, "mean_field_temperature_K": null, "curie_weiss_temperature_K": 0.25, "model_keeps_the_order": false, "magnon_bandwidth_meV": null, "mean_spins_with_what_they_induce_μB": {"Eu": 7.0}, "chief_couplings": [{"pair": "Eu–Eu", "distance_Å": 4.68, "neighbours": 2, "J_meV": 0.02}, {"pair": "Eu–Eu", "distance_Å": 5.04, "neighbours": 1, "J_meV": 0.08}, {"pair": "Eu–Eu", "distance_Å": 5.41, "neighbours": 2, "J_meV": 0.06}, {"pair": "Eu–Eu", "distance_Å": 6.0, "neighbours": 2, "J_meV": -0.05}, {"pair": "Eu–Eu", "distance_Å": 6.14, "neighbours": 2, "J_meV": -0.13}, {"pair": "Eu–Eu", "distance_Å": 6.63, "neighbours": 2, "J_meV": 0.06}]}, "structure": {"cell": {"a": 6.634, "b": 7.555, "c": 11.288, "beta": 124.29}, "sites": [["Eu", "4e", 0.2073, 0.1163, 0.2494], ["P", "4e", 0.132, 0.6071, 0.0661], ["S", "4e", 0.0856, 0.1989, 0.9397], ["S", "4e", 0.2812, 0.6874, 0.9599], ["S", "4e", 0.369, 0.4995, 0.2609]], "relaxed_in": "r²SCAN", "starting_structure": "a measured one from the Crystallography Open Database"}, "ground_state": {"method": "r²SCAN", "program": "dft", "energy_above_hull_meV_per_atom": 0, "magnetic_order": "ferromagnetic"}, "notes_on_the_results": {"notes": ["Europium's couplings are weak, so they can be sensitive to the PAW data, to the U, and to the orbitals on which that acts, which here are orthogonalised pseudo-atomic ones.", "In this calculation it is an insulator.", "All of one atom's couplings add up to: Eu +0.06 meV. The model fades them out between 7 and 14 Å, and each sum is of the faded ones, though the chief couplings are given whole. Couplings that aren't listed change these sums markedly.", "Cooled in UppASD, the model ends in another collinear order, 0.23 meV per spin below this order. That gain is 87.9% of the cooled state's energy. In that state the Eu–Eu pairs at 6.00 Å that are parallel in this order have a mean cosine of −1.00, and the Eu–Eu pairs at 6.14 Å that are parallel in this order have a mean cosine of −1.00.", "In a classical Monte Carlo (UppASD) the cooled state orders at 1.3 K, against 2.0 K in mean field. Since that state isn't the collinear order that was calculated, neither of its temperatures is given as a value. Couplings from small turns may not hold so far from the calculated order, so they suggest only that turning some spins would lower it.", "The response is on a k-mesh of 54 points, with a smearing of 0.05 eV."]}, "run_times": {"this_property": ["r²SCAN+U single point (20 atoms, 36 k-points, spin-polarised, light settings): 8 s on 16 vCPUs (AMD EPYC).", "r²SCAN+U single point with exchange couplings (20 atoms, 54 k-points, spin-polarised): 7.2 min on 8 vCPUs (Intel Xeon).", "UppASD, classical Heisenberg Monte Carlo temperature scan with the model's ground state (4 spins and 184 couplings per cell, supercells of some thousands of spins): 97 s on 2 vCPUs (AMD EPYC).", "Together these used 63 vCPU-minutes."]}}